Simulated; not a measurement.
{"formula": "In3AlAs4", "space_group": "P-43m", "property": "a dopant's or impurity's charge states, levels and formation energy", "of": {"defect": "Sr on In's site"}, "series": ["Guests on In's site in In3AlAs4 (P-43m)", "Sr on In's site in different crystals"], "results": {"r²SCAN+rVV10": {"method": {"name": "r²SCAN+rVV10 supercell at one k-point, searched from several starting structures in PBEsol, corrected for its size, and set against HSE06's band edges, with the energies of the states that are stable or nearly so from a larger supercell of 96 atoms at four k-points", "program": "VASP 6.6.1 for the supercells and the alignment of the band edges, and our DFT code for the host's permittivities, gap in HSE06 and competing phases, with our own scripts for the search, the relaxations and the size correction", "known_error": "As it's run here, 23 levels of single acceptors were 0.20 eV from measured ones on average, or 48% of their mean depth, and mostly too deep. It gave no value for 1 more, which may be the harder ones. The tests of the method as it's run here weren't blind: the calculation, and our rules for which values count, were refined after results on those cases had been seen, though nothing was fitted to them. With earlier builds and no larger supercell, a blind test missed our pass mark on 15 acceptors, whose depths were 0.20 eV from measured ones on average (75% of the mean depth), and mostly too large. Localised holes have come out as much as 0.8 eV too deep, which for Zn in Ga₂O₃ was 108% of the measured depth. Formation energies were checked only for 8 interstitial 3d metals in Si, and were 0.43 eV (16%) from measured ones on average, and mostly too low.", "formation_energies": "They are VASP's, all lowered by 0.01 eV, which is our DFT code's difference from it on single points at a charge of −1, each with its own elements. That is because VASP's PAW files here are lighter."}, "values": {"host_band_gap_in_HSE06_eV": 1.04, "stable_charges": [0, -1], "further_charges_may_be_stable": true, "transition_levels": [{"charges": "0/-1", "rests_on": "the carrier's orbital in the distorted cell without it, which avoids self-interaction", "above_valence_band_eV": 0.39, "below_conduction_band_eV": 0.65}], "formation_energy_with_fermi_level_at_valence_band_top_eV": {"+2": 2.86, "+1": 2.42, "0": 2.4, "-1": 2.79}, "formation_energy_with_fermi_level_in_mid_gap_eV": 2.27, "growth_for_these_energies": {"favours_the_defect": "most", "chemical_potentials_from_elements_at_0_K_eV": {"Sr": -2.61, "In": -0.61}, "in_equilibrium_with": ["the phases into which the crystal would decompose, in its place", "solid InAs from the Materials Project", "solid SrAs₃ from the Materials Project", "solid Sr₃In₂As₄ (structure by analogy)"]}, "unpaired_electrons": {"0": 1, "-1": 0}}, "bader_charges": {"method": "Bader's partition of r²SCAN+rVV10's density in our DFT code, on VASP's structures and spins, in units of e. They are usually much smaller than formal charges.", "by_the_cell's_charge": {"−1": {"guest": 1.41, "atom_that_it_replaces": 0.84, "nearest_neighbours": [{"element": "As", "count": 4, "mean_charge": -1.4, "in_the_perfect_crystal": -1.15}]}}}, "second_code": {"method": "Our DFT code repeated the stable states in r²SCAN+rVV10 as single points on VASP's structures and spins, with its own PAW files and its own energies of the elements. It then searched each for a lower electronic state, with the spin free and the atoms held. The structures, the band edges, any change in a larger supercell and any hydrogen-like estimate are taken from the first calculation, so those aren't checked. For a localised carrier only the closed shell at its structure was repeated, since its energy is taken from that.", "levels_above_valence_band": {"(0/−1)": {"VASP_eV": 0.39, "dft_eV": 0.39, "difference_as_percent_of_the_gap": -0.4}}, "formation_energy_from_the_elements_in_mid_gap": {"VASP_eV": 0.29, "dft_eV": 0.27, "difference_as_percent": -5.2}, "search_by_charge": {"−1": "It found no state more than 0.05 eV lower."}}}, "HSE06": {"method": {"name": "HSE06 supercell at one k-point, with the atoms relaxed from where r²SCAN+rVV10 left them after a search in PBEsol, and corrected for its size, with r²SCAN+rVV10's changes of energy in a larger supercell of 96 atoms at four k-points", "program": "Our DFT code, after the semilocal runs in VASP 6.6.1, with our own scripts for the search, the relaxations and the size correction", "known_error": "As it's run here, 22 levels of single acceptors were 0.12 eV from measured ones on average, or 29% of their mean depth. It gave no value for 2 more, which may be the harder ones. The tests of the method as it's run here weren't blind: the calculation, and our rules for which values count, were refined after results on those cases had been seen, though nothing was fitted to them. It usually binds a localised hole less deeply than the study in r²SCAN does."}, "values": {"host_band_gap_eV": 1.04, "stable_charges": [1, 0, -1], "further_charges_may_be_stable": true, "transition_levels": [{"charges": "+1/0", "above_valence_band_eV": 0.18, "below_conduction_band_eV": 0.86}, {"charges": "0/-1", "above_valence_band_eV": 0.26, "below_conduction_band_eV": 0.78}]}}, "DD-RSH-CAM": {"method": {"name": "DD-RSH-CAM supercell at one k-point, with the atoms relaxed from where r²SCAN+rVV10 left them after a search in PBEsol, and corrected for its size, with r²SCAN+rVV10's changes of energy in a larger supercell of 96 atoms at four k-points", "program": "Our DFT code, after the semilocal runs in VASP 6.6.1, with our own scripts for the search, the relaxations and the size correction", "known_error": "As it's run here, 20 levels of single acceptors were 0.53 eV from measured ones on average, or 122% of their mean depth, and mostly too deep. We count that as a miss. It gave no value for 4 more, which may be the harder ones. The tests of the method as it's run here weren't blind: the calculation, and our rules for which values count, were refined after results on those cases had been seen, though nothing was fitted to them. Localised holes have come out over 1 eV too deep, which for Li in MgO is over 150% of the measured depth."}, "values": {"host_band_gap_eV": 1.15, "stable_charges": [1, 0, -1], "further_charges_may_be_stable": true, "transition_levels": [{"charges": "+1/0", "above_valence_band_eV": 0.2, "below_conduction_band_eV": 0.95}, {"charges": "0/-1", "above_valence_band_eV": 0.34, "below_conduction_band_eV": 0.82}], "capture_of_a_carrier": {"charge_before": 0, "captures": "electron", "zero_phonon_line_eV": 0.82, "relaxation_energy_eV": 0.19, "mean_phonon_energy_meV": 19, "huang_rhys_factor": null, "classical_barrier_to_nonradiative_capture_eV": 0.51, "emission_peak_if_radiative_eV": 0.63, "emission_width_at_300_K_eV": 0.24}}}}, "formation_energy_from_the_elements_in_mid_gap": {"about": "The guest comes from its element at 0 K, and any atom that it replaces returns to its own, so no compound limits their chemical potentials. The Fermi level is in the middle of HSE06's gap, and each method has its own lowest charge there. The elements have r²SCAN's structures and magnetic orders in each method, but for weak moments and moves worth under 0.05 eV, and any change that r²SCAN found in a larger supercell is added in each. Unless it's noted otherwise, the r²SCAN and rev-vdW-DF2 values are VASP's, shifted by our DFT code's difference from it on single points in r²SCAN. The HSE06 value comes from the same code and supercells as its levels, with no dispersion forces. The rev-vdW-DF2 value comes from single points in VASP on r²SCAN's structures and spins, at each charge within 0.5 eV of the lowest in r²SCAN. HSE06's and rev-vdW-DF2's formation energies haven't been checked against measurements. The charge in mid-gap is −1 in r²SCAN+rVV10, −1 in HSE06, 0 in rev-vdW-DF2.", "r²SCAN+rVV10": {"program": "VASP, shifted towards our DFT code", "charge": -1, "energy_eV": 0.27}, "HSE06": {"program": "our DFT code", "charge": -1, "energy_eV": 0.46, "by_charge_with_fermi_level_at_valence_band_top_eV": {"+1": 0.54, "0": 0.72, "−1": 0.98}}, "rev-vdW-DF2": {"program": "VASP, shifted towards our DFT code", "charge": 0, "energy_eV": 0.34}, "agreement": {"on_the_sign": "they agree", "spread_eV": 0.19, "spread_as_percent_of_the_mean_size": 53}}, "explaining_quantities": {"about": "These are for the first supercell, and the charges that came out stable, except those whose energy is only an estimate. Each functional relaxes from the last one's structure, and stops once it's predicted to gain under 8 meV more (16 in r²SCAN, after its first step), so distances may be a few hundredths of an Å off its own minimum, or still the last one's. One k-point can split bonds that should be equal, by as much as 6% for a soft centre in a narrow gap, and so a splitting of that size doesn't show a real distortion. A guest's move off its site may be false too. Orbitals are Kohn–Sham ones at the supercell's one k-point, which misses the band edges, and count from that functional's own valence-band top with no correction for the cell's charge, so they aren't transition levels. The nearest atoms needn't all be bonded.", "host_band_edges_on_r²SCAN+rVV10's_structure_with_the_mean_potentials_aligned": {"r²SCAN+rVV10": {"valence_band_top_eV": 0.0, "conduction_band_bottom_eV": 0.74}, "HSE06": {"conduction_band_bottom_eV": 0.87}}, "host_static_permittivity_in_r²SCAN_principal_values": [13.6, 13.6, 13.6], "r²SCAN+rVV10": {"moments_and_shares": "within VASP's atomic spheres", "nearest_atoms_of_the_replaced_atom_Å": {"As": [2.62, 2.62, 2.62, 2.63]}, "by_charge": {"0": {"nearest_atoms_Å": {"As": [2.9, 2.91, 2.92, 2.93]}, "guest_off_its_site_Å": 0.45, "largest_move_of_a_host_atom_Å": 0.74, "percent_of_the_trapped_carrier_on_the_guest": 9}, "-1": {"nearest_atoms_Å": {"As": [2.89, 2.89, 2.89, 2.9]}, "guest_off_its_site_Å": 0.06, "largest_move_of_a_host_atom_Å": 0.31, "the_cell's_moment_μB": 0, "highest_filled_orbital": {"eV": -0.09, "percent_on_the_guest": 8}, "lowest_empty_orbital": {"eV": 2.11, "percent_on_the_guest": 1}}}}, "HSE06": {"moments_and_shares": "Hirshfeld's and Voronoi's, in our DFT code", "nearest_atoms_of_the_replaced_atom_Å": {"As": [2.62, 2.62, 2.62, 2.63]}, "by_charge": {"+1": {"nearest_atoms_Å": {"As": [2.91, 2.95, 2.97, 2.99]}, "guest_off_its_site_Å": 0.82, "largest_move_of_a_host_atom_Å": 1.15, "the_cell's_moment_μB": 0, "highest_filled_orbital": {"eV": -0.35, "percent_on_the_guest": 4}, "lowest_empty_orbital": {"eV": 1.46, "percent_on_the_guest": 4}}, "0": {"nearest_atoms_Å": {"As": [2.89, 2.92, 2.92, 2.93]}, "guest_off_its_site_Å": 0.51, "largest_move_of_a_host_atom_Å": 0.81, "the_cell's_moment_μB": 1, "moment_on_the_guest_μB": 0.08, "highest_filled_orbital": {"eV": -0.35, "percent_on_the_guest": 5}, "lowest_empty_orbital": {"eV": 0.49, "percent_on_the_guest": 7}}, "-1": {"no_atom_moved_in_this_functional": true, "nearest_atoms_Å": {"As": [2.89, 2.89, 2.89, 2.9]}, "guest_off_its_site_Å": 0.06, "largest_move_of_a_host_atom_Å": 0.31, "the_cell's_moment_μB": 0, "highest_filled_orbital": {"eV": -0.16, "percent_on_the_guest": 6}, "lowest_empty_orbital": {"eV": 2.47, "percent_on_the_guest": 2}}}}, "DD-RSH-CAM": {"moments_and_shares": "Hirshfeld's and Voronoi's, in our DFT code", "nearest_atoms_of_the_replaced_atom_Å": {"As": [2.62, 2.62, 2.62, 2.63]}, "by_charge": {"+1": {"nearest_atoms_Å": {"As": [2.89, 2.94, 2.97, 2.97]}, "guest_off_its_site_Å": 0.88, "largest_move_of_a_host_atom_Å": 1.17, "the_cell's_moment_μB": 0, "highest_filled_orbital": {"eV": -0.34, "percent_on_the_guest": 4}, "lowest_empty_orbital": {"eV": 1.36, "percent_on_the_guest": 4}}, "0": {"nearest_atoms_Å": {"As": [2.89, 2.91, 2.91, 2.92]}, "guest_off_its_site_Å": 0.53, "largest_move_of_a_host_atom_Å": 0.82, "the_cell's_moment_μB": 1, "moment_on_the_guest_μB": 0.08, "highest_filled_orbital": {"eV": -0.34, "percent_on_the_guest": 5}, "lowest_empty_orbital": {"eV": 0.57, "percent_on_the_guest": 7}}, "-1": {"nearest_atoms_Å": {"As": [2.87, 2.87, 2.87, 2.88]}, "guest_off_its_site_Å": 0.07, "largest_move_of_a_host_atom_Å": 0.29, "the_cell's_moment_μB": 0, "highest_filled_orbital": {"eV": -0.15, "percent_on_the_guest": 6}, "lowest_empty_orbital": {"eV": 2.5, "percent_on_the_guest": 2}}}}}, "structure": {"host": {"relaxed_in": "r²SCAN+rVV10", "relaxed_by": "our DFT code", "cell": {"a": 5.973}, "sites": [["In", "3c", 0, 0.5, 0.5], ["Al", "1a", 0, 0, 0], ["As", "4e", 0.2392, 0.2392, 0.2392]], "starting_structure": "an ordered model of a disordered alloy, made by putting other elements into a structure from the Materials Project or the Crystallography Open Database and relaxing it with the learned potential PET-OMat"}, "defect_in_r²SCAN+rVV10": {"supercell_vectors_Å": [[-5.973, -5.973, 5.973], [-5.973, 5.973, 5.973], [-5.973, 0.0, -11.945]], "the_16_nearest_atoms_from_the_guest_by_charge_Å": {"0": [["As", -1.11, -1.94, 1.85], ["As", 1.77, 1.38, 1.86], ["As", -1.5, 1.73, -1.81], ["As", 1.74, -1.89, -1.4], ["In", -2.75, 2.84, 0.24], ["In", -2.73, -0.32, -2.9], ["Al", 0.38, 2.86, -2.91], ["In", -2.63, -0.33, 3.21], ["In", -2.63, -3.29, 0.25], ["Al", 0.37, 2.77, 3.24], ["In", 3.31, 2.73, 0.26], ["In", 3.3, -0.32, -2.76], ["Al", 0.39, -3.29, -2.82], ["In", 3.27, -0.25, 3.19], ["In", 3.28, -3.26, 0.18], ["As", -1.07, 4.16, 1.76]], "-1": [["As", 1.57, 1.7, 1.73], ["As", -1.53, 1.68, -1.79], ["As", -1.5, -1.81, 1.68], ["As", 1.51, -1.78, -1.72], ["In", -2.98, -0.11, 2.96], ["In", -2.98, 2.97, -0.07], ["In", 3.02, 2.98, 0.0], ["In", 3.01, -0.03, 3.01], ["In", 3.0, -0.11, -3.02], ["Al", 0.04, 3.01, 3.04], ["In", -2.97, -0.03, -3.07], ["In", -2.98, -3.11, -0.01], ["In", 3.0, -3.1, -0.06], ["Al", -0.01, 3.01, -3.1], ["Al", -0.04, -3.14, 3.04], ["Al", 0.07, -3.13, -3.09]]}}}, "notes": {"on all the methods": ["Charges from +2 to −1 were calculated, in a supercell of 48 atoms whose images lie 10.3 Å apart. There, at one mean-value k-point, away from Γ, VASP relaxed 53 defect structures with PBEsol, and then, with r²SCAN+rVV10, the best at each charge that the defect held. A relaxation stops, often at its first step in the second functional, once it is predicted to gain under 4 meV more in the first or 8 meV in the second (16 after its first step), and that gain is counted. One that runs out of steps may have up to 50 meV left. The size correction (after Kumagai and Oba) uses a static permittivity of 13.6. Of the structures in PBEsol, 28 began from random distortions, at charges of +1, 0 and −1. Where PBEsol left other forms near the best there, the lowest few were relaxed in r²SCAN+rVV10 too. Last, five in PBEsol began from the best structure of a nearby charge. That stage found no clearly lower state that is counted. Since the first supercell's size can decide between close structures, two more of them, at a charge of −1, were relaxed in r²SCAN+rVV10 in a larger one too. No clearly lower state came of that.", "Only the nearest neighbours are listed, so longer bonds may be left out.", "Every value leaves out spin–orbit coupling, which in r²SCAN+rVV10 narrows the host's gap by 0.10 eV (14%).", "The host was relaxed with its symmetry kept. On a coarser k-mesh that both codes took, VASP's gap with the supercell's PAW files differs from our DFT code's in HSE06 by −0.013 eV (−1.3%), and in DD-RSH-CAM by −0.074 eV (−6.4%). The conduction-band bottom is set by our DFT code's gap, so depths below it from VASP's cells would change by as much against VASP's own.", "DD-RSH-CAM's share of exact exchange comes from the electronic permittivity in r²SCAN, and wasn't made self-consistent. Fitted to the screening in the random-phase approximation on r²SCAN's bands, its inverse range is 1.17 Å⁻¹.", "The search can still miss a lower structure. In 91 settled defects of a random sample, twelve further random starting structures at each charge that they held lowered the least energy at some Fermi level by over 0.1 eV in 11, in r²SCAN's first supercell. The median of those falls was 0.4 eV (17% of the gap), and the largest 1.9 eV. Counting unstable charges too, 27 of 424 states fell by over 0.1 eV. This record's values include no such further random structures.", "To scale any error here, 0.1 eV is 9.6% of this crystal's gap in HSE06. The tests and other runs of ours that the methods' notes cite mostly used earlier builds of the programs."], "on r²SCAN+rVV10": ["Aligned by the mean electrostatic potential, HSE06's valence-band top lies 0.17 eV below r²SCAN+rVV10's, and its conduction-band bottom 0.13 eV above r²SCAN+rVV10's, whose gap is 0.74 eV with the supercell's settings. Unless it is said below, a deep level stays put while those edges move, so its depth changes by that edge's shift.", "With r²SCAN+rVV10, VASP also relaxed the states that are stable or nearly so in a larger supercell, of 96 atoms whose images lie 14.6 Å apart, and corrected them likewise. That changed their energies by −0.03 eV at +1, −0.03 eV at 0, +0.02 eV at 0 with the hole trapped and +0.02 eV at −1. In that cell they and the perfect crystal were last relaxed with four k-points in place of one, which by itself changed their energies by up to 0.11 eV, except that a state with a trapped or a widely spread carrier kept one, and takes that change from a state without it. The results include those changes, while the structures and the relaxation that follows a capture are the first cell's. Any other charge takes the change of the nearest one that was repeated without a trapped carrier. Counting from the valence-band top, the first cell alone gave (0/−1) at 0.39 eV.", "At the level (0/−1) the hole is localised on a single As (one with 1 Al, 2 In and 1 Sr neighbours), though it is at the point of spreading. Its energy is taken from the orbital that it empties, in the distorted cell with that orbital filled, since r²SCAN would spread it out, and moves with the valence-band top from r²SCAN to HSE06. It isn't known whether the defect can turn positive, since no starting structure put a second hole into the first one's distortion.", "At a charge of −1, it has 4 As at 2.89 Å, where In had 4 As at 2.63 Å. At a charge of 0 the defect has the localised hole. 45% of its orbital is on one As, with 9% on one Sr nearby. The As's bond to Al, of 2.40 Å, lengthens by 0.05 Å, its 2 bonds to In, of 2.59 Å, lengthen by 0.05 Å, and its bond to Sr, of 2.89 Å, lengthens by 0.03 Å. The As moves 0.33 Å relative to those neighbours.", "At a charge of +1 it or the atoms near it can rearrange, but the best such structure that was found misses being stable by 0.02 eV where it comes nearest: it has 4 As at 2.91 to 3.00 Å, where In had 4 As at 2.63 Å, and lies 0.9 Å off the site, and one As atom has moved 1.2 Å away from the defect's site, and two As have formed a bond of 2.53 Å.", "These energies put the crystal 8 meV per atom above its competing phases of other formulas, which is within the functional's error, so it is taken as level with them, which narrows the chemical potentials' range or fixes them.", "The following capture's numbers are only for information, and aren't settled, since the carrier is loosely trapped, and in an earlier test in GaN such a one's emission came out 0.8 eV too low, or 23% of its gap. At a charge of 0 the defect can capture an electron from the conduction-band bottom, which frees 0.65 eV. The atoms then move, by 6.5 amu^½ Å in mass-weighted distance, and give 0.17 eV to phonons, so the emission peaks at 0.48 eV. Of that relaxation, 0.02 eV is the correction for the cell's size, mostly for the ions' polarisation beyond it. The motion and its forces are only those within the cell. By the forces that set off that motion, the phonons' mean energy is 19 meV, and so the Huang–Rhys factor is 8.9. That makes the band 0.13 eV wide at half its height in the cold, and 0.23 eV at 300 K. The two states' parabolas cross 0.33 eV up, which is the classical barrier to capture without light. Any error in HSE06's gap passes into these energies.", "At a charge of +2, where it isn't stable, the last carriers may be the band's own, which only so small a cell holds near the defect. In GaN, two holes that spread as far over their neighbours as this one still came out about 0.2 eV too deep, or 6% of its gap, in the larger supercell.", "The search was cut short on the side of more positive charges, so one that isn't counted may be stable near the valence band.", "The chemical potentials rest on energies at 0 K in r²SCAN+rVV10, by our DFT code, of the elements, the host and any competing phases, each relaxed within its symmetry and searched for lower magnetic states in small cells. Those phases were picked from lists of known and predicted crystals by earlier calculations and learned potentials' estimates, so one may have been missed. Unmeasured cells that seem to be only the host with a little of the guest weren't counted.", "The potentials depend on a compound of which our lists have no measured structure. If it isn't really so stable, the defect would usually cost less."], "on HSE06": ["Our DFT code then relaxed the perfect cell and five of the defect's structures in HSE06, on the same lattice but without dispersion forces. The perfect cell's atoms hardly moved. The valence-band top and the gap of 1.04 eV are HSE06's by our DFT code for the crystal's own cell, whose atoms were relaxed likewise, but on a k-mesh and with its symmetry kept. That hardly changed the gap.", "At each structure's end our DFT code searched for a lower electronic state, with the net spin free. The atoms were held in that search, so it can miss a state that is lower only once they have moved. For the states that count it found none more than 0.03 eV lower.", "With r²SCAN+rVV10, VASP also relaxed the states that are stable or nearly so in a larger supercell, of 96 atoms whose images lie 14.6 Å apart, and corrected them likewise. That changed their energies by −0.03 eV at +1, +0.02 eV at 0 and +0.02 eV at −1. In that cell they and the perfect crystal were last relaxed with four k-points in place of one, which by itself changed their energies by up to 0.11 eV, except that a state with a trapped or a widely spread carrier kept one, and takes that change from a state without it. HSE06 wasn't run in that cell, and its energies at those charges are given the same changes. Any other charge takes the change of the nearest one that was repeated without a trapped carrier. Where its own hole is spread and not trapped, that state takes the change of the one without it.", "As the Fermi level rises through the gap, the defect's charge goes from +1 to 0, then −1. (+1/0) lies 0.18 eV above the valence-band top and 0.86 eV below the conduction-band bottom. (0/−1) lies 0.26 eV above the valence-band top and 0.78 eV below the conduction-band bottom.", "Counting from the valence-band top, the study from r²SCAN+rVV10's energies, in the same gap, has (0/−1) at 0.39 eV. That study's energy at a charge of 0 isn't plain r²SCAN's, whose self-interaction tends to spread a carrier. The trapped hole's energy is taken from its orbital, as calculated in the same structure without that carrier.", "At a charge of −1, it has 4 As at 2.89 Å, where In had 4 As at 2.63 Å. At a charge of 0, with one unpaired electron and 50% of the atoms' spin on one As, it has 4 As at 2.89 to 2.93 Å, where In had 4 As at 2.63 Å, and lies 0.5 Å off the site, and one As atom has moved 0.8 Å away from the defect's site. At a charge of +1, it has 4 As at 2.91 to 2.99 Å, where In had 4 As at 2.63 Å, and lies 0.8 Å off the site, and one As atom has moved 1.2 Å away from the defect's site, and two As have formed a bond of 2.49 Å.", "The defect's own relaxation in HSE06 gained 0.05 eV at +2, 0.03 eV at +1, 0.01 eV at 0 and 0.00 eV at −1. With self-interaction taken out, the study in r²SCAN traps a hole 0.39 eV from the valence-band top, at a charge of 0. Methods can differ by half an eV or more on such a carrier, even on one structure.", "At a charge of 0 the defect can capture an electron from the conduction-band bottom, which frees 0.78 eV. The atoms then move, by 7.5 amu^½ Å in mass-weighted distance, and give 0.21 eV to phonons, so the emission peaks at 0.56 eV. By the forces that set off that motion, the phonons' mean energy is 19 meV. That makes the band 0.15 eV wide at half its height in the cold, and 0.25 eV at 300 K. The two states' parabolas cross 0.37 eV up, which is the classical barrier to capture without light. Any error in HSE06's gap passes into these energies. Stiff modes rule the phonons' mean energy, and far softer ones the atoms' motion, so that Huang–Rhys factor can't be trusted. This hybrid's light, as it's calculated here, wasn't checked against measurement. This capture's relaxation rests on one k-point in the first supercell, and has no usable check on more. ", "The search stops at a charge of +2, though the defect may have more electrons to lose. So a level may be missing where the Fermi level is low. Runs beyond it were made, but some didn't settle or moved atoms too far out for this cell.", "No starting structure put a second hole into the first one's distortion, so a state with two may lie lower than any here, which would deepen its level or add one.", "The charge 0 is stable by only 0.04 eV, which is within this method's error, so it may not be stable at all.", "The search can miss holes that are trapped on separate anions, and the hybrid was given a further start for them only where its notes say so, on one choice of atoms. So a state with several holes may lie lower than any here, by some tenths of an eV or more, which would move or add levels on the valence band's side.", "This Sr has no valence electron left to give once the defect's charge is −1, so at +1 the further holes are on the host's atoms."], "on DD-RSH-CAM": ["Our DFT code then relaxed the perfect cell and five of the defect's structures in DD-RSH-CAM, on the same lattice but without dispersion forces. The perfect cell's atoms hardly moved. The valence-band top and the gap of 1.15 eV are DD-RSH-CAM's by our DFT code for the crystal's own cell, whose atoms were relaxed likewise, but on a k-mesh and with its symmetry kept. That hardly changed the gap. DD-RSH-CAM's share of exact exchange falls from 100% at short range to 9% at long range, which is the inverse of the crystal's electronic permittivity, and is half way between at 0.4 Å.", "At each structure's end our DFT code searched for a lower electronic state, with the net spin free. The atoms were held in that search, so it can miss a state that is lower only once they have moved. For the states that count it found none more than 0.03 eV lower.", "With r²SCAN+rVV10, VASP also relaxed the states that are stable or nearly so in a larger supercell, of 96 atoms whose images lie 14.6 Å apart, and corrected them likewise. That changed their energies by −0.03 eV at +1, +0.02 eV at 0 and +0.02 eV at −1. In that cell they and the perfect crystal were last relaxed with four k-points in place of one, which by itself changed their energies by up to 0.11 eV, except that a state with a trapped or a widely spread carrier kept one, and takes that change from a state without it. DD-RSH-CAM wasn't run in that cell, and its energies at those charges are given the same changes. Any other charge takes the change of the nearest one that was repeated without a trapped carrier. Where its own hole is spread and not trapped, that state takes the change of the one without it.", "As the Fermi level rises through the gap, the defect's charge goes from +1 to 0, then −1. (+1/0) lies 0.20 eV above the valence-band top and 0.95 eV below the conduction-band bottom. (0/−1) lies 0.34 eV above the valence-band top and 0.82 eV below the conduction-band bottom.", "Counting from the valence-band top, the study from r²SCAN+rVV10's energies, in HSE06's gap of 1.0 eV, has (0/−1) at 0.39 eV. That puts (0/−1) 0.65 eV below HSE06's conduction-band bottom. That study's energy at a charge of 0 isn't plain r²SCAN's, whose self-interaction tends to spread a carrier. The trapped hole's energy is taken from its orbital, as calculated in the same structure without that carrier.", "At a charge of −1, it has 4 As at 2.87 Å, where In had 4 As at 2.63 Å. At a charge of 0, with one unpaired electron and 49% of the atoms' spin on one As, it has 4 As at 2.89 to 2.92 Å, where In had 4 As at 2.63 Å, and lies 0.5 Å off the site, and one As atom has moved 0.8 Å away from the defect's site. At a charge of +1, it has 4 As at 2.89 to 2.97 Å, where In had 4 As at 2.63 Å, and lies 0.9 Å off the site, and one As atom has moved 1.2 Å away from the defect's site, and two As have formed a bond of 2.51 Å.", "The defect's own relaxation in DD-RSH-CAM gained 0.03 eV at +2, 0.01 eV at +1, 0.01 eV at 0 and 0.00 eV at −1. With self-interaction taken out, the study in r²SCAN traps a hole 0.39 eV from the valence-band top, at a charge of 0. Methods can differ by half an eV or more on such a carrier, even on one structure.", "At a charge of 0 the defect can capture an electron from the conduction-band bottom, which frees 0.82 eV. The atoms then move, by 7.7 amu^½ Å in mass-weighted distance, and give 0.19 eV to phonons, so the emission peaks at 0.63 eV. By the forces that set off that motion, the phonons' mean energy is 19 meV. That makes the band 0.14 eV wide at half its height in the cold, and 0.24 eV at 300 K. The two states' parabolas cross 0.51 eV up, which is the classical barrier to capture without light. Any error in DD-RSH-CAM's gap passes into these energies. Stiff modes rule the phonons' mean energy, and far softer ones the atoms' motion, so that Huang–Rhys factor can't be trusted. This hybrid's light, as it's calculated here, wasn't checked against measurement. This capture's relaxation rests on one k-point in the first supercell, and has no usable check on more. ", "The search stops at a charge of +2, though the defect may have more electrons to lose. So a level may be missing where the Fermi level is low. Runs beyond it were made, but some didn't settle or moved atoms too far out for this cell.", "No starting structure put a second hole into the first one's distortion, so a state with two may lie lower than any here, which would deepen its level or add one.", "The charge 0 is stable by only 0.07 eV, which is within this method's error, so it may not be stable at all.", "The search can miss holes that are trapped on separate anions, and the hybrid was given a further start for them only where its notes say so, on one choice of atoms. So a state with several holes may lie lower than any here, by some tenths of an eV or more, which would move or add levels on the valence band's side.", "This Sr has no valence electron left to give once the defect's charge is −1, so at +1 the further holes are on the host's atoms."]}, "run_times": ["HSE06 single point, with a search for lower states, in our DFT code, 2 runs (48 atoms): 138 to 238 s each on 8 vCPUs (AMD EPYC, Intel Xeon).", "HSE06 relaxation, with a search for lower states, in our DFT code, 6 runs (48 atoms): 60 to 343 s each on 8 vCPUs (AMD EPYC, Intel Xeon).", "HSE06 band edges of the host in our DFT code (8 atoms): 7 s on 16 vCPUs (AMD EPYC).", "HSE06 relaxation of the host's own cell in our DFT code (8 atoms): 22 s on 8 vCPUs (Intel Xeon).", "HSE06 band edges of the host in our DFT code (8 atoms): 18 s on 8 vCPUs (AMD EPYC).", "DD-RSH-CAM single point, with a search for lower states, in our DFT code, 2 runs (48 atoms): 179 to 308 s each on 8 vCPUs (AMD EPYC, Intel Xeon).", "DD-RSH-CAM relaxation, with a search for lower states, in our DFT code, 6 runs (48 atoms): 82 to 1,128 s each on 8 vCPUs (AMD EPYC, Intel Xeon).", "DD-RSH-CAM band edges of the host in our DFT code (8 atoms): 8 s on 16 vCPUs (AMD EPYC).", "DD-RSH-CAM relaxation of the host's own cell in our DFT code (8 atoms): 57 s on 8 vCPUs (Intel Xeon).", "DD-RSH-CAM band edges of the host in our DFT code (8 atoms): 63 s on 8 vCPUs (Intel Xeon).", "HSE06 single point of a reference in our DFT code, 2 runs (1 atoms): 14 to 15 s each on 8 vCPUs (AMD EPYC, Intel Xeon).", "r²SCAN+rVV10 single point, with a search for lower states, in our DFT code, 3 runs (48 atoms): 31 to 124 s each on 8 vCPUs (AMD EPYC, Intel Xeon).", "r²SCAN+rVV10 single point of a reference in our DFT code, 2 runs (1 atoms): 3 to 6 s each on 8 vCPUs (AMD EPYC, Intel Xeon)."]}